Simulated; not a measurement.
{"formula": "Zn2SiF8", "space_group": "C2/m", "property": "effective masses", "method": {"name": "r²SCAN without spin–orbit coupling or phonons, as the bare bands' conductivity masses, averaged over each edge's carriers at 300 K", "program": "The DFT code and BoltzTraP2 26.3.1", "known_error": "We have no test on bands as narrow as its holes', whose masses depend strongly on the functional, and whose real carriers often hop as small polarons, while in our tests the electrons' masses of 12 semiconductors were 8% off HSE06's."}, "notes": ["A carrier's mass is the harmonic mean over directions.", "The distance to the next band is the least at one k-point, among the states within 0.1 eV of the edge.", "Values are capped at 50 mₑ. A heavier mass is only rough, and the interpolation's noise can make it far too light.", "Coordinates of k are in the reciprocal axes of the conventional cell.", "The remaining notes are on the crystal's structure and ground state.", "The gap of a halide in r²SCAN is typically 25 to 35% too narrow, by our tests."], "values": {"electron_mass_mₑ": 0.53, "electron_masses_by_direction_mₑ": {"at 18° from [10−1]": 0.51, "along b": 0.54, "at 20° from [101]": 0.55}, "electron_density_of_states_mass_mₑ": 0.53, "effective_density_of_conduction_states_at_300_K_per_cm3": 9.6e+18, "conduction_bottom_at": "Γ", "distance_to_the_next_conduction_band_eV": 2.85, "hole_mass_mₑ": 3.3, "hole_masses_by_direction_mₑ": {"along c": 1.2, "along a": 15, "along b": "over 50"}, "hole_density_of_states_mass_mₑ": 17, "effective_density_of_valence_states_at_300_K_per_cm3": 1.7e+21, "valence_top_at": "near k = (0.54, 0.19, 0.43)", "distance_to_the_next_valence_band_eV": 0.0}, "structure": {"cell": {"a": 8.72, "b": 6.461, "c": 4.208, "beta": 90.17}, "sites": [["Zn", "4i", 0.3746, 0, 0.7529], ["Si", "2a", 0, 0, 0], ["F", "4i", 0.15, 0, 0.7436], ["F", "4i", 0.3957, 0, 0.2603], ["F", "8j", 0.0919, 0.1847, 0.2121]], "relaxed_in": "r²SCAN", "starting_structure": "a calculated one from the Alexandria database"}, "ground_state": {"method": "r²SCAN", "program": "dft", "energy_above_hull_meV_per_atom": 65, "magnetic_order": "none"}, "notes_on_the_results": {"notes": ["Holes, whose edge lies at a point near k = (0.54, 0.19, 0.43): 1.18 mₑ along c, 14.8 along a and 310 along b, with a harmonic mean of 3.27. Their density-of-states mass, with all bands and valleys, is 16.7 mₑ. At the edge's own wavevector, the next band lies 0.13 eV lower. Among the states within 0.1 eV of the edge, that vertical distance falls to zero."]}, "run_times": {"this_property": ["r²SCAN single point with band energies, 2 runs (11 atoms, 90 k-points): 8 s (bands at 1 k-point) and 10 s (bands at 134 k-points) on 4 vCPUs.", "r²SCAN single point with band energies, 4 runs (11 atoms, 90 k-points): from 6 s (bands at 286 k-points) to 7 s (bands at 320 k-points) on 16 vCPUs (AMD EPYC), summing to 27 s.", "BoltzTraP2, band interpolation and Boltzmann transport (11 atoms, 5 bands, 644 irreducible k-points): 11 s on 4 vCPUs (AMD EPYC).", "Together these used 9.1 vCPU-minutes."]}}